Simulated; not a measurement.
{"formula": "Cu2CdSiTeSe3", "space_group": "Cm", "property": "effective masses", "method": {"name": "r²SCAN without spin–orbit coupling or phonons, as the bare bands' conductivity masses, averaged over each edge's carriers at 300 K", "program": "The DFT code and BoltzTraP2 26.3.1"}, "notes": ["A carrier's mass is the harmonic mean over directions.", "The distance to the next band is the least at one k-point, among the states within 0.1 eV of the edge.", "Spin–orbit coupling on its heavy atoms can change the masses markedly.", "The remaining notes are on the crystal's structure and ground state.", "r²SCAN puts Cu's and Ag's filled d levels too high, so such a compound's gap is typically 0.6 to 1.1 eV too narrow, and can close."], "caution": "Some of these results are doubtful; see the notes after them.", "structure": {"cell": {"a": 8.287, "b": 8.237, "c": 6.878, "beta": 126.03}, "sites": [["Cu", "4b", 0, 0.2373, 0], ["Cd", "2a", 0.4943, 0, 0.4776], ["Si", "2a", 0.9767, 0, 0.4798], ["Te", "2a", 0.3524, 0, 0.7599], ["Se", "2a", 0.8913, 0, 0.7448], ["Se", "4b", 0.3576, 0.2779, 0.2237]], "relaxed_in": "r²SCAN", "starting_structure": "a calculated one from the Open Quantum Materials Database"}, "values": {"electron_mass_mₑ": 0.12, "electron_masses_by_direction_mₑ": {"normal to the ab plane": 0.12, "along b": 0.12, "along a": 0.13}, "electron_density_of_states_mass_mₑ": 0.11, "effective_density_of_conduction_states_at_300_K_per_cm3": 9.5e+17, "conduction_bottom_at": "Γ", "distance_to_the_next_conduction_band_eV": 1.1, "hole_mass_mₑ": 0.71, "hole_masses_by_direction_mₑ": {"along b": 0.46, "at 20° from the normal to the ab plane": 0.7, "at 20° from a": 1.6}, "hole_density_of_states_mass_mₑ": 1.4, "effective_density_of_valence_states_at_300_K_per_cm3": 4e+19, "valence_top_at": "Γ", "distance_to_the_next_valence_band_eV": 0.01}, "ground_state": {"method": "r²SCAN", "program": "dft", "energy_above_hull_meV_per_atom": 21, "magnetic_order": "none"}, "notes_on_the_results": {"notes": ["The gap of these bands, 0.69 eV, is well under HSE06's with spin–orbit coupling, 1.26, so a light band's mass is probably too light."], "on_the_method": {"known_error": "These bands' gap is far from HSE06's, which our tests don't cover, and a light band's mass can then be off by a factor of two or more."}}, "run_times": {"this_property": ["r²SCAN single point with band energies (8 atoms, 128 k-points, bands at 88 k-points): 25 s on 4 vCPUs (AMD EPYC).", "r²SCAN single point with band energies, 4 runs (8 atoms, 128 k-points): from 14 s to 24 s (both of those: bands at 320 k-points) on 16 vCPUs, summing to 74 s.", "BoltzTraP2, band interpolation and Boltzmann transport (8 atoms, 4 bands, 603 irreducible k-points): 7 s on 4 vCPUs (AMD EPYC).", "Together these used 22 vCPU-minutes."]}}